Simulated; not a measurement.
{"formula": "FeAsO", "space_group": "P2_1/c", "property": "lattice thermal conductivity", "of": {"temperature_K": 300}, "method": {"name": "harmonic phonons by finite displacements in r²SCAN", "program": "Our DFT code for the forces and phonopy 4.13 for the interpolation, with our own scripts for the force constants and sums", "known_error": "In our tests of r²SCAN, 11 of 136 crystals with a measured structure had an imaginary mode, and in 7 crystals whose lowest mode was at 20i to 73i cm⁻¹, VASP's lay within 9 cm⁻¹ of it."}, "notes": ["The electrons are smeared by 0.15 eV, which weakens any anomaly that comes from the Fermi surface.", "The k-points can move a metal's low modes far: in our tests a denser mesh raised one by half in one metal, and made a large imaginary one real in another.", "Wavevectors q are in the reciprocal axes of the conventional cell.", "The remaining notes are on the crystal's structure and ground state.", "Without a U, r²SCAN can turn an insulating oxide or halide with moments into a metal.", "r²SCAN can give a metal moments that are too large, or that the real one lacks, and can choose the wrong order."], "structure": {"cell": {"a": 5.509, "b": 5.331, "c": 5.503, "beta": 101.26}, "sites": [["Fe", "4e", 0.2069, 0.018, 0.2244], ["As", "4e", 0.342, 0.596, 0.1701], ["O", "4e", 0.1464, 0.1106, 0.8376]], "relaxed_in": "r²SCAN", "starting_structure": "a calculated one from the Alexandria database"}, "values": {"conductivity_W_per_m_K": null}, "ground_state": {"method": "r²SCAN", "program": "our DFT code", "energy_above_hull_meV_per_atom": 405, "magnetic_order": "antiferromagnetic"}, "notes_on_the_results": {"notes": ["No conductivity was calculated, since the Boltzmann equation needs every phonon to be real.", "There are imaginary modes at 1 of the 8 wavevectors that were calculated. The lowest calculated mode is 12i cm⁻¹ at q = (1/2, 0, 0). It has 55% of its kinetic energy on Fe and 37% on As. Fe moves furthest. So in r²SCAN the crystal would distort at 0 K, but that functional can invent such a mode in a magnetic metal. In our test it gave a stable ferromagnet (hcp Co) a mode of about 250i cm⁻¹ in two codes, where PBEsol has a real one at 266 cm⁻¹."]}, "run_times": {"this_property": ["Our DFT code, r²SCAN single point, 92 runs (spin-polarised): from 37 s (24 atoms, 192 k-points) to 7.9 min (24 atoms, 480 k-points) on 16 vCPUs (AMD EPYC), summing to 4.7 h.", "phonopy, phonon spectrum and thermal properties from given force constants (12 atoms): 2 s on 4 vCPUs (Intel Xeon).", "phonopy, phonon density of states from given force constants (12 atoms): 2 s on 4 vCPUs (Intel Xeon).", "Together these used 75 vCPU-hours."]}}